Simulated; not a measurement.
{"material": "amorphous Zn₇₈W₁₅In₇ oxide", "family": "amorphous oxide semiconductors", "design": {"base": "Zn", "second": "In", "second_percent": 7, "third": "W", "third_percent": 15, "fourth": null, "fourth_percent": 0}, "nominal_atomic_percent": {"In": 3.0, "O": 57.17, "W": 6.42, "Zn": 33.4}, "method": "The learned potential PET-MAD-S 1.6 cooled 6 melts of about 101 atoms (starting temperature 2200 to 2300 K) at 49 to 51 K/ps, with its pressure corrected to DFT's, to 45% of their starting temperature, and then to 300 K in a few ps. r²SCAN+rVV10 then relaxed each glass's atoms and volume at 0 K. Springs kept the hot anions from pairing. So fast a quench leaves more disorder than a real glass has, and the composition may really crystallise or unmix. VASP then calculated the cells in r²SCAN+rVV10 at one k-point, without spin. A cell counts as relaxed if no force is over 0.15 eV/Å. A learned potential proposes how the ions follow a strain or a field, and directions in which it slides are pinned. That can leave one cell's modulus a fifth too high. The moduli are Voigt's averages, an upper bound. Neighbours are counted within 1.32 times the cation's usual distance to its three nearest anions, and their means are over the cations. The mean bond length averages each kind of bond's median. The formation energy is from the elements' crystals and molecules, whose runs had their own cutoff and k-meshes, with no correction. The electrons' responses are plain r²SCAN's. ε∞ is from our DFT code, by perturbation theory on a 3×3×3 mesh, with the cells as VASP had relaxed them. The ions' part of κ is VASP's, with Born charges from a finite field at one k-point. The spectrum is VASP's, of independent electrons on a 3×3×3 mesh, with the empty bands raised by HSE06's shift. Tauc's line is fitted where α is 30,000 to 200,000 per cm, and no gap is given where it ends well below the cells' lowest transitions. The index is at 633 nm, from our DFT code's ε∞, with that spectrum's dispersion.", "check_against_measurements": {"summary": "Against measurements on dense films and bulk glasses of oxides and oxynitrides, this method's mean error, and its root-mean-square error in a change, were: density 1% low and 5% (45 cases); Young's modulus 18% low and 21% (29 cases); index 1% high and 3% (34 cases); dielectric constant κ 3% low and 37% (76 cases); Tauc gap 13% low and 23% (31 cases, and 1 with no value). Over amorphous materials of all sorts, they were 1% high and 2% for 50 bond lengths, and 1% high and 13% for 53 coordination numbers. No formation energy or thermal conductivity was compared. Those cases had ε∞ from VASP's finite field at one k-point, so the index and κ with our DFT code's ε∞ haven't been compared with measurements.", "properties": {"density": {"bar": "met", "least_change_taken_as_resolved": "12%"}, "Young's modulus": {"bar": "missed, with an error in a change of 21% (23% among films), against a bar of 11% and 64% for predicting no change", "least_change_taken_as_resolved": "26%"}, "refractive index": {"bar": "missed, with an error in a change of 4.1% among films, against a bar of 3.5% and 19% for predicting no change", "least_change_taken_as_resolved": "7%"}, "dielectric constant κ": {"bar": "missed, with an error in a change of 37% (45% among films), against a bar of 15% and 90% for predicting no change", "least_change_taken_as_resolved": "57%"}, "mean bond length": {"bar": "missed, with an error in a change of 2.7% among films, against a bar of 2% and 22% for predicting no change", "least_change_taken_as_resolved": "4%"}, "mean coordination number": {"bar": "missed, with an error in a change of 13% (15% among films), against a bar of 10% and 69% for predicting no change", "least_change_taken_as_resolved": "17%"}}}, "density_g_per_cm3": {"mean": 6.233, "standard_error": 0.041, "cells": 6}, "youngs_modulus_gpa": {"mean": 83.585, "standard_error": 2.322, "cells": 6}, "refractive_index": {"mean": 2.11, "standard_error": 0.007, "cells": 4}, "static_dielectric_constant": {"mean": 15.583, "standard_error": 0.162, "cells": 4}, "mean_coordination": {"mean": 4.517, "standard_error": 0.042, "cells": 6}, "mean_bond_length_angstrom": {"mean": 1.98, "standard_error": 0.003, "cells": 6}, "formation_energy_ev_per_atom": {"mean": -1.759, "standard_error": 0.006, "cells": 6}, "reuss_lower_bound_on_youngs_modulus_gpa": 72.579, "neighbours": {"In": {"O": {"number": 5.722, "median_distance_angstrom": 2.161}}, "O": {"In": {"number": 0.298, "median_distance_angstrom": 2.161}, "W": {"number": 0.584, "median_distance_angstrom": 1.86}, "Zn": {"number": 2.5, "median_distance_angstrom": 1.986}}, "W": {"O": {"number": 5.179, "median_distance_angstrom": 1.86}}, "Zn": {"O": {"number": 4.282, "median_distance_angstrom": 1.986}}}, "notes_on_the_results": {"remarks": ["HSE06's highest filled and lowest empty levels at Γ, which may be a defect's, lie 3.21, 3.37, 3.10, 3.38 eV apart in the cells. It puts the six levels on each side of the gap 1.18 eV further apart, on average, than r²SCAN does.", "No Tauc gap is given, since the fitted line ends below the cells' lowest transitions.", "The cells' own indices are 2.119, 2.113, 2.118, 2.090, and those cells' mean density is 6.262 g/cm³."]}, "run_times": ["melt and quench on the learned potential PET-MAD-S 1.6, 6 runs (100 to 102 atoms): 8,297 to 13,241 s each on 4 vCPUs (AMD EPYC).", "r²SCAN response to a field in our DFT code, 4 runs (100 to 102 atoms): 30 to 32 s each on one H100."]}